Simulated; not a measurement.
{"formula": "MoCrMn4", "space_group": "F-43m", "property": "magnetic ordering temperature, exchange couplings and magnons", "method": {"name": "r²SCAN linear response, with a classical Monte Carlo", "program": "The DFT code and UppASD 6.0.2"}, "notes": ["The spins are turned slightly, with all the electrons free to relax, and the energy is mapped on E = −Σ J e·e over pairs of unit vectors, so a positive J favours parallel spins.", "The model leaves out anisotropy, which can hold a collinear order against a small gain.", "The Curie–Weiss temperature is much rougher than an ordering temperature, and can have the wrong sign where couplings compete.", "A coupling's neighbours are the number of such pairs that an atom of its first site has, on average.", "The remaining notes are on the crystal's structure and ground state.", "r²SCAN puts the magnetic metals Cr, Fe and Co too low in energy beside many of their compounds, so one that has been made can seem unstable, most of all where that element is among its competing phases.", "r²SCAN can give a metal moments that are too large, or that the real one lacks, and can choose the wrong order."], "caution": "Some of these results are doubtful; see the notes after them.", "values": {"neel_temperature_K": null, "mean_field_temperature_K": null, "curie_weiss_temperature_K": -1470, "model_keeps_the_order": false, "magnon_bandwidth_meV": null, "mean_spins_with_what_they_induce_μB": {"Cr": 2.65, "Mn": 2.53}, "chief_couplings": [{"pair": "Mn–Mn", "distance_Å": 2.44, "neighbours": 0.5, "spins": "opposed", "J_meV": -144.7}, {"pair": "Mn–Mn", "distance_Å": 2.44, "neighbours": 1.5, "spins": "opposed", "J_meV": -69.2}, {"pair": "Mn–Mn", "distance_Å": 2.44, "neighbours": 1, "spins": "parallel", "J_meV": 1.1}, {"pair": "Mn–Mn", "distance_Å": 2.45, "neighbours": 3, "spins": "67% opposed", "J_meV": {"from": -78.9, "to": 37.1}}, {"pair": "Mn–Mn", "distance_Å": 4.24, "neighbours": 12, "spins": "33% opposed", "J_meV": {"from": -30.7, "to": 9.8}}, {"pair": "Mn–Mn", "distance_Å": 4.89, "neighbours": 12, "spins": "67% opposed", "J_meV": {"from": -14.6, "to": 17.6}}, {"pair": "Cr–Mn", "distance_Å": 2.87, "neighbours": 12, "spins": "half opposed", "J_meV": {"from": -27.4, "to": 8.2}}, {"pair": "Cr–Mn", "distance_Å": 4.49, "neighbours": 16, "spins": "half opposed", "J_meV": {"from": -21.1, "to": -6.1}}, {"pair": "Cr–Cr", "distance_Å": 4.89, "neighbours": 6, "spins": "opposed", "J_meV": -19.8}, {"pair": "Cr–Cr", "distance_Å": 4.89, "neighbours": 6, "spins": "33% opposed", "J_meV": -10.5}]}, "structure": {"cell": {"a": 6.916}, "sites": [["Mo", "4a", 0, 0, 0], ["Cr", "4c", 0.25, 0.25, 0.25], ["Mn", "16e", 0.6246, 0.6246, 0.6246]], "relaxed_in": "r²SCAN", "starting_structure": "a calculated one from the Alexandria database"}, "ground_state": {"method": "r²SCAN", "program": "dft", "energy_above_hull_meV_per_atom": 227, "magnetic_order": "antiferromagnetic"}, "notes_on_the_results": {"notes": ["In this calculation it is a metal.", "All of one atom's couplings add up to: Cr +145, Mn +206 meV. In such a sum each counts as positive where it favours this order. The model fades them out between 12 and 24 Å, and each sum is of the faded ones, though the chief couplings are given whole. Couplings that aren't listed change these sums markedly. Pairs that the crystal's symmetry relates have different couplings in this order, which no Heisenberg model on a rigid lattice would give. One cause may be that the order strains the cell, so that the pairs' lengths differ from those listed by up to 0.13 Å. The couplings are therefore averaged, and then add up to: Cr +74.0, Mn +71.4 meV. In the model, parallel spins lie 227 meV per spin above this order, with the structure held.", "Cooled in UppASD, the model ends in a spiral or canted state, 13 meV per spin below this order. That gain is 26.7% of the cooled state's energy. In that state the Mn–Mn pairs at 4.24 Å that are parallel in this order have a mean cosine of −0.26, and the Mn–Mn pairs at 4.89 Å that are opposed in this order have a mean cosine of +0.66. That is for the averaged couplings. With those that were calculated, a small turn lowers this order's energy markedly, so a canted state or another order may lie lower.", "In a classical Monte Carlo (UppASD) the cooled state orders at 112 K, against 381 K in mean field. Since that state isn't the collinear order that was calculated, neither of its temperatures is given as a value. Couplings from small turns may not hold so far from the calculated order, so they suggest only that turning some spins would lower it.", "The response is on a k-mesh of 500 points, with a smearing of 0.1 eV.", "A metal's distant couplings converge slowly. In our test on 142 metals of up to 16 atoms, by the force theorem, a k-mesh 1.5 times as fine, with the couplings faded out by 36 Å, changed the mean-field temperature by a median 1%. It changed those stiffnesses and magnon speeds that we would give as values by a median 3%, and one in ten by over 14%, and it reversed the order's stability against small turns in 9 of the metals.", "The remaining notes are on the crystal's structure and ground state.", "In its magnetic order, a distortion strains the crystal by up to 1.4% and shifts atoms by up to 0.09 Å, which is averaged out in the structure that is given."]}, "run_times": {"this_property": ["r²SCAN single point (12 atoms, 96 k-points, spin-polarised, light settings): 37 s on 4 vCPUs (Intel Xeon).", "r²SCAN single point with exchange couplings (12 atoms, 500 k-points, spin-polarised): 34 min on 16 vCPUs (Intel Xeon).", "UppASD, classical Heisenberg Monte Carlo temperature scan with the model's ground state (10 spins and 17,442 couplings per cell, supercells of some thousands of spins): 15 min on 4 vCPUs (AMD EPYC).", "Together these used 10 vCPU-hours."]}}